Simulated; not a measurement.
{"formula": "Mg5Sn6", "space_group": "C2/m", "property": "optical response and colour of a metal", "method": {"name": "r²SCAN", "program": "dft", "known_error": "In our tests on 21 metals, its reflectance near 633 nm missed the measured one by 4 percentage points in the median, but by 19 to 28 in copper, TiN and AuAl₂, and in an earlier test by 38 in VN."}, "notes": ["The spectrum is that of independent particles, without local fields or spin–orbit coupling. The free electrons' damping isn't calculated, but taken as 0.1 eV. The transitions between bands are smeared by 0.1 eV, and their lifetimes, which would smooth peaks and dips, are left out.", "A reflectance is a flat surface's at normal incidence, and the colour is that of its mirror reflection in daylight. They and ε are means over polarisations. The film is free-standing and has that mean ε, and the sunlight is AM1.5G. The sphere is far smaller than the wavelength, and a value for a range is a mean over photon energy. The dip is the lowest clear local minimum from 390 to 750 nm, and its place is only rough.", "The lowest plasmon is taken as the first energy at which ε₁ rises through zero with an ε₂ under 2, or under 5 if that zero is sharp. The strongest peak of energy loss can lie far higher. Over 8 eV ε₁ often grazes zero, so the plasmon can be many eV wide, and another zero could have counted. Its energy hasn't been tested against measurement.", "The remaining notes are on the crystal's structure and ground state.", "r²SCAN puts grey tin, the reference for Sn, about 0.1 eV per atom too far below white tin, the metal (against the real difference in Mehl et al., arXiv:2010.07168). So a metal's formation energy can be about 0.1 eV too high for each Sn atom, as our fit to measured intermetallics also finds, with a wide scatter. That changes its energy above the hull only where elemental Sn is a competing phase."], "caution": "The crystal's structure or ground state is in some doubt; see the notes after the results.", "values": {"unscreened_plasma_energy_of_free_electrons_eV": 6.61, "least_unscreened_plasma_energy_over_polarisations_eV": 2.45, "polarisation_of_plasmon_and_onset": "in the direction in which the crystal conducts best", "lowest_plasmon_eV": 12.76, "interband_onset_eV": null, "reflectance_percent": {"450 nm": 71, "550 nm": 66, "633 nm": 67, "650 nm": 67}, "permittivity_at_633_nm": {"ε1": 1.6, "ε2": 24}, "dip_in_reflectance": {"wavelength_nm": 520, "reflectance_percent": 63}, "interband_ε2": {"0.5 eV": 55, "0.75 eV": 32, "1 eV": 17, "1.25 eV": 11, "1.5 eV": 16, "2 eV": 25, "3 eV": 17, "5 eV": 3.6}, "colour_CIELAB": {"L*": 85, "a*": 4, "b*": -4, "C*": 5}, "sunlight_absorbed_by_an_opaque_piece_percent": 30, "daylight_through_a_10_nm_film_percent": 15, "width_of_hyperbolic_range_eV": 0.57, "absorption_of_a_small_sphere_in_water_um2_per_um3": {"400 to 700 nm": 8.6, "700 to 1350 nm": 2.5}, "mean_interband_ε2_from_800_to_2500_nm": 22}, "structure": {"cell": {"a": 9.352, "b": 10.171, "c": 5.923, "beta": 102.13}, "sites": [["Mg", "2a", 0, 0, 0], ["Mg", "4g", 0, 0.3314, 0], ["Mg", "4h", 0, 0.1696, 0.5], ["Sn", "4i", 0.2567, 0, 0.7373], ["Sn", "8j", 0.2461, 0.3396, 0.7418]], "relaxed_in": "r²SCAN", "starting_structure": "a calculated one from the Alexandria database"}, "ground_state": {"method": "r²SCAN", "program": "dft", "energy_above_hull_meV_per_atom": 136, "magnetic_order": "none"}, "notes_on_the_results": {"notes": ["The free electrons' plasma energy is 6.61 eV (8.0 along c, 7.8 along b and 2.4 perpendicular to the bc plane). The plasmon is given for light polarised in the direction in which the crystal conducts best. With the transitions between bands, the lowest plasmon lies at 12.76 eV, where that polarisation's ε₁ rises through zero and ε₂, with the free electrons' part, is 0.15.", "Up to 8 eV, the mean ε₂ of the transitions between bands has a local peak of 30 at 2.6 eV. For light polarised in the direction in which the crystal conducts best, the ε₂ of the transitions between bands is already over 1 at 0.3 eV, the lowest energy that is looked at, so no onset is given. A clear window, in which it stays under 1 just above the plasmon, is looked for only where the plasmon lies under 5 eV.", "At 633 nm, by axis, ε is −18 + 20i along b, −15 + 21i at 3° from c and 38 + 30i nearly perpendicular to the bc plane. Depending on the polarisation, the reflectance runs from 58 to 73%, a contrast of 15 points.", "The absorption of a small sphere of it in water has no strong, clear peak between 0.5 and 5 eV, but rises to 71 μm² per μm³ by 5 eV. The sphere's plasmon needs ε₁ near −3.5 and a small ε₂.", "From 0.95 eV to 1.52 eV the crystal is hyperbolic: ε₁ is negative for one polarisation and positive for another, and in both larger in size than ε₂. The loss matters least at 1.26 eV, where ε is −40 + 16i along b and 18 + 7.4i perpendicular to the bc plane. Its lower end is set by the positive ε₁, and just beyond it ε is 9.9 + 10i perpendicular to the bc plane. Its upper end is set by the negative ε₁, and just beyond it ε is −20 + 20i along c.", "The remaining notes are on the crystal's structure and ground state.", "The crystal's relaxation moved far from the starting structure."]}, "run_times": {"this_property": ["r²SCAN single point with independent-particle optics (11 atoms, 240 k-points, 120-point k-mesh for the optics, 146 bands, k·p interpolation between the k-points): 77 s on 16 vCPUs (Intel Xeon)."]}}